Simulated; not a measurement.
{"formula": "Mg4ZnSe5", "space_group": "R3m", "property": "a calculation that gave no result", "of": {"calculation": "a switching path"}, "method": {"name": "a switching path, for the crystal as relaxed in r²SCAN+rVV10", "program": "The DFT code for the ground state"}, "notes": ["The remaining notes are on the crystal's structure and ground state.", "The gap in r²SCAN+rVV10 is typically 20 to 30% too narrow, by our tests."], "structure": {"cell": {"a": 4.146, "c": 50.966}, "sites": [["Mg", "3a", 0, 0, 0], ["Mg", "3a", 0, 0, 0.1979], ["Mg", "3a", 0, 0, 0.4011], ["Mg", "3a", 0, 0, 0.5989], ["Zn", "3a", 0, 0, 0.7994], ["Se", "3a", 0, 0, 0.1475], ["Se", "3a", 0, 0, 0.3508], ["Se", "3a", 0, 0, 0.5486], ["Se", "3a", 0, 0, 0.7514], ["Se", "3a", 0, 0, 0.9497]], "relaxed_in": "r²SCAN+rVV10", "starting_structure": "a calculated one from the Alexandria database"}, "ground_state": {"method": "r²SCAN+rVV10", "program": "dft", "energy_above_hull_meV_per_atom": 30, "magnetic_order": "none"}, "notes_on_the_results": {"notes": ["The polarisation would be the change from a reference, a non-polar structure halfway to the reversed crystal, and each one that DFT was given couldn't be relaxed, or changed too far as it relaxed. The search found only far references, which take a large shear, or a shift of over 1.2 Å for some atom or 0.56 Å as a root mean square. A real crystal may well not switch by so long a route. Of three far references that were found, DFT was given only the nearest two."]}, "run_times": {"this_calculation": ["The learned potential PET-OMat, screening of polarisation-switching paths (10 atoms, 3 paths): 25 s on 4 vCPUs (Intel Xeon).", "r²SCAN+rVV10 relaxation, 6 runs (10 atoms): from 6 s (48 k-points, 5 steps) to 16 s (48 k-points, 13 steps) on 16 vCPUs (AMD EPYC), summing to 66 s.", "Together these used 19 vCPU-minutes."]}}